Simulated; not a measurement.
{"formula": "BiInS3", "space_group": "Pnma", "property": "point defect", "of": {"defect": "N on S's site", "site": ["S", "4c", 0.3053, 0.25, 0.7095]}, "method": {"name": "r²SCAN+rVV10 supercell at one k-point, searched from several starting structures in PBEsol, corrected for its size, and set against HSE06's band edges", "program": "VASP 6.6.1, with our DFT code for the band edges and the permittivity, and pydefect 0.10.1 for the correction", "known_error": "Twenty-four acceptors' levels were 0.26 eV from measured ones on average, and mostly too deep; formation energies were 0.5 eV off for Schottky and Frenkel pairs, nearly all in halides, and a like calculation of neutral oxygen vacancies was 0.8 eV off."}, "notes": ["Charges from +3 to −1 were calculated, in a supercell of 60 atoms whose images lie 10.1 Å apart. There, at one mean-value k-point, away from Γ, VASP relaxed 20 defect structures with PBEsol, and then, with r²SCAN+rVV10, the best at each charge that the defect held. A relaxation stops, often at its first step in the second functional, once it is predicted to gain under 4 meV more in the first or 8 meV in the second, and that gain is counted. One that runs out of steps may have up to 50 meV left. The size correction (after Kumagai and Oba) uses a static permittivity of 18 to 35 by axis. Of three sites it is on the one that is lowest at a charge of −1, by 0.01 and 0.51 eV in PBEsol. Its other charges were started only there, and on another site its levels may differ.", "Only the nearest neighbours are listed, so longer bonds may be left out.", "The remaining notes are on the crystal's structure and ground state.", "Without spin–orbit coupling, the gap in r²SCAN+rVV10 of a compound of Pb, Bi or Po can be far wider than the real one, as it is in PbTe and Bi₂Te₃.", "With spin–orbit coupling a gap in r²SCAN+rVV10 is usually too narrow, so it needn't be nearer the real one than the gap without."], "caution": "Some of these results are doubtful; see the notes after them.", "values": {"host_band_gap_eV": 2.17, "stable_charges": [3, -1], "transition_levels": [{"charges": "+3/-1", "above_valence_band_eV": 0.99, "below_conduction_band_eV": 1.19}], "formation_energy_with_fermi_level_at_valence_band_top_eV": {"+3": -0.07, "+2": 1.15, "+1": 2.07, "0": 3.09, "-1": 3.88}, "formation_energy_with_fermi_level_in_mid_gap_eV": 2.79, "growth_for_these_energies": {"favours_the_defect": "most", "chemical_potentials_from_elements_at_0_K_eV": {"N": -1.03, "S": -0.79}, "in_equilibrium_with": ["elemental Bi", "N₂ gas at 1000 K and 1 bar", "solid Bi₃In₄S₁₀ from the Materials Project"]}, "capture_of_a_carrier": {"charge_before": 0, "captures": "electron", "zero_phonon_line_eV": 1.39, "relaxation_energy_eV": 0.6, "mean_phonon_energy_meV": 22, "huang_rhys_factor": 26.6, "classical_barrier_to_nonradiative_capture_eV": 0.26, "emission_peak_if_radiative_eV": 0.79, "emission_width_at_300_K_eV": 0.43}}, "structure": {"cell": {"a": 9.333, "b": 3.903, "c": 13.11}, "sites": [["Bi", "4c", 0.0166, 0.25, 0.155], ["In", "4c", 0.1571, 0.25, 0.5428], ["S", "4c", 0.1605, 0.25, 0.9776], ["S", "4c", 0.3053, 0.25, 0.7095], ["S", "4c", 0.4965, 0.25, 0.1153]], "relaxed_in": "r²SCAN+rVV10", "starting_structure": "a calculated one from the Alexandria database"}, "ground_state": {"method": "r²SCAN+rVV10", "program": "our DFT code", "energy_above_hull_meV_per_atom": 0, "magnetic_order": "none"}, "notes_on_the_results": {"notes": ["Aligned by the mean electrostatic potential, HSE06's valence-band top lies 0.31 eV below r²SCAN+rVV10's, and its conduction-band bottom 0.15 eV above r²SCAN+rVV10's, whose gap is 1.72 eV with the supercell's settings. These values leave out spin–orbit coupling, which narrows the ground state's gap by 0.32 eV. Unless it is said below, a deep level stays put while those edges move, so its depth changes by that edge's shift.", "The level (+3/−1) takes more than one electron at once (negative U), and there the charge +2 lies 0.23 eV higher, +1 lies 0.17 eV higher and 0 lies 0.20 eV higher.", "At a charge of −1, it has 1 In at 2.17 Å and 2 Bi at 2.20 Å, where S had 1 In at 2.59 Å and 2 Bi at 2.66 Å, and lies 0.5 Å off the site. At a charge of +3, it has 1 S at 1.70 Å, 1 In at 2.28 Å and 2 Bi at 2.34 to 2.40 Å, where S had 1 In at 2.59 Å and 2 Bi at 2.66 Å, and lies 0.7 Å off the site, and one S atom has moved 3.0 Å towards the defect's site.", "At a charge of +1 it or the atoms near it can rearrange, but the best such structure that was found misses being stable by 0.17 eV where it comes nearest: it has 1 S at 1.74 Å, 1 In at 2.23 Å and 2 Bi at 2.34 to 2.38 Å, where S had 1 In at 2.59 Å and 2 Bi at 2.66 Å, and lies 0.5 Å off the site, and one S atom has moved 3.3 Å towards the defect's site.", "At a charge of 0 the defect can capture an electron from the conduction-band bottom, which frees 1.39 eV. The atoms then move, by 4.9 amu^½ Å in mass-weighted distance, and give 0.60 eV to phonons, so the emission peaks at 0.79 eV. Of that relaxation, 0.12 eV is the correction for the cell's size, mostly for the ions' polarisation beyond it. The motion and its forces are only those within the cell. By the forces that set off that motion, the phonons' mean energy is 22 meV, and so the Huang–Rhys factor is 27. That makes the band 0.27 eV wide at half its height in the cold, and 0.43 eV at 300 K. The two states' parabolas cross 0.26 eV up, which is the classical barrier to capture without light. Any error in HSE06's gap passes into these energies. This capture is at the level (0/−1), 0.79 eV above the valence-band top and 1.39 eV below the conduction-band bottom. That isn't among the levels above, since the state at a charge of 0 misses being stable by 0.20 eV where it comes nearest. In that state, with one unpaired electron and 72% of the atoms' spin on one N, it has 1 In at 2.23 Å and 2 Bi at 2.29 Å, where S had 1 In at 2.59 Å and 2 Bi at 2.66 Å, and lies 0.7 Å off the site. Stiff modes rule the phonons' mean energy, so the Huang–Rhys factor is a lower bound. In our tests in GaN, this method's emission peaks were 0.15 to 0.9 eV too low.", "At a charge of +3 and −1 at least one starting structure didn't settle, or rearranged the whole cell, and is left out.", "N₂ is taken as no richer than at 1000 K and 1 bar, and all else is at 0 K. With the Fermi level less than 0.02 eV above the valence-band top its energy is below zero, so it would form until it had pushed the Fermi level back.", "The remaining notes are on the crystal's structure and ground state.", "Learned potentials relaxed some other structures of this formula and put them higher, and DFT didn't calculate them, so one may still be lower."]}, "run_times": {"this_property": ["Our DFT code, r²SCAN single point, 2 runs (20 atoms): 10 s (20 k-points) and 20 s (84 k-points) on 4 vCPUs (AMD EPYC).", "Our DFT code, r²SCAN single point with band energies, 2 runs (20 atoms, 20 k-points): 10 s (bands at 32 k-points) and 13 s (bands at 67 k-points) on 16 vCPUs (AMD EPYC).", "Our DFT code, r²SCAN single point with band energies, 3 runs (20 atoms): from 15 s (20 k-points, bands at 10 k-points) to 16 s (20 k-points, bands at 17 k-points) on 4 vCPUs (AMD EPYC), summing to 46 s.", "Our DFT code, HSE06 single point with band energies (20 atoms, 24 k-points, bands at 3 k-points): 90 s on 32 vCPUs (AMD EPYC).", "Our DFT code, r²SCAN DFPT Γ-point phonons, permittivity and Born charges with their ground state (20 atoms, 36 k-points, further k-points of its own for the field's response): 70 s on 16 vCPUs (AMD EPYC).", "pydefect, finite-size charge corrections, 30 runs: 2 to 4 s each on 4 vCPUs (AMD EPYC), summing to 76 s.", "Its runs, timed or not, include those on the perfect crystal, and any on an element, but not those behind its hull of competing phases."]}}